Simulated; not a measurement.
{"formula": "VMnRu2", "space_group": "Fm-3m", "property": "relaxed structure and formation energy", "method": {"name": "r²SCAN", "program": "dft", "known_error": "On magnetic metals in our tests, it missed measured formation enthalpies by 0.08 eV per atom and volumes by 2% on average. Its competing phases and elements may have used any of our builds. Put on one zero, their energies agreed within 0.13 meV per atom in nine of ten, but about one magnetic run in fifty ended in another state."}, "notes": ["A learned potential took the relaxation's first steps, and DFT finished it. No distortion of lower symmetry was looked for, except any that an order of spins or orbitals brings, so the crystal may be unstable against one.", "The hull is built from a list of measured and predicted phases of these elements, in the same method. Most of those were relaxed by a learned potential and then loosely by DFT, which in a few left the potential's cell as it was.", "In our tests the cohesive energies of 22 transition metals missed by 0.4 eV per atom on average, and a compound carries its elements' errors in proportion.", "The states at the Fermi level are averaged over about 0.1 eV.", "The formation energy is relative to bcc V, antiferromagnetic δ-Mn (lower in r²SCAN than its usual form) and hcp Ru.", "Our list of phases has no other structure of this formula, so none was compared.", "The relaxed crystal is itself among the listed phases, one from the Materials Project.", "r²SCAN can give a metal moments that are too large, or that the real one lacks, and can choose the wrong order."], "values": {"formation_energy_eV_per_atom": -0.286, "energy_above_hull_meV_per_atom": 0, "cohesive_energy_eV_per_atom": 5.41, "band_gap_eV": 0.0, "states_at_fermi_level_per_eV_per_atom": 0.62, "unenhanced_sommerfeld_coefficient_mJ_per_K2_per_mol_of_atoms": 1.45, "density_g_per_cm3": 9.53, "volume_Å3_per_atom": 13.42, "magnetic_order": "ferromagnetic", "kind_of_order_is_decided_in_this_method": true, "net_moment_μB_per_formula_unit": 4.06, "dimensions_of_bonding": 3, "is_polar": false, "nearest_neighbours_Å": {"Mn–Ru": 2.59, "V–Ru": 2.59}, "neighbours": {"V": "8 Ru at 2.59 Å and 6 Mn at 2.99 Å", "Mn": "8 Ru at 2.59 Å and 6 V at 2.99 Å", "Ru": "4 Mn at 2.59 Å, 4 V at 2.59 Å and 6 Ru at 2.99 Å"}, "lowest_mixture_of_other_formulas": [{"formula": "V2MnRu3", "space_group": "P4/mmm", "share_of_atoms": 0.75, "formation_energy_eV_per_atom": -0.332, "structure_is_from": "OQMD"}, {"formula": "MnRu", "space_group": "Pm-3m", "share_of_atoms": 0.25, "formation_energy_eV_per_atom": -0.122, "structure_is_by_analogy": true}], "energy_above_that_mixture_meV_per_atom": -7}, "structure": {"cell": {"a": 5.989}, "sites": [["V", "4a", 0, 0, 0], ["Mn", "4b", 0.5, 0.5, 0.5], ["Ru", "8c", 0.25, 0.25, 0.25]], "relaxed_in": "r²SCAN", "before_relaxation": {"source": "a calculated one from the Open Quantum Materials Database", "space_group": "Fm-3m", "cell": {"a": 5.99}, "sites": [["V", "4a", 0, 0, 0], ["Mn", "4b", 0.5, 0.5, 0.5], ["Ru", "8c", 0.25, 0.25, 0.25]]}}, "run_times": {"relaxation_and_ground_state": ["The learned potential PET-OMat, first guess at the structure, which DFT may not use (4 atoms): 8 s on 4 vCPUs (AMD EPYC).", "r²SCAN single point, 6 runs (spin-polarised): from 5 s (4 atoms, 6×6×6 k-mesh) to 13 s (8 atoms, 512 k-points, light settings) on 4 vCPUs (AMD EPYC), summing to 49 s.", "r²SCAN single point, 3 runs (spin-polarised): from 10 s (16 atoms, 256 k-points, light settings) to 27 s (8 atoms, 2,048 k-points) on 16 vCPUs (AMD EPYC), summing to 48 s.", "r²SCAN relaxation (4 atoms, 9×9×9 k-mesh, spin-polarised, 5 steps): 9 s on 4 vCPUs (AMD EPYC).", "r²SCAN relaxation, 2 runs (spin-polarised, 4 steps): 10 s (4 atoms, 16×16×16 k-mesh) and 11 s (8 atoms, 392 k-points) on 16 vCPUs (AMD EPYC).", "r²SCAN single point with band energies (4 atoms, 16×16×16 k-mesh, bands at 145 k-points, spin-polarised): 15 s on 4 vCPUs (AMD EPYC).", "Together these used 24 vCPU-minutes."]}}